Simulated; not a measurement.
{"formula": "BaMnS3", "space_group": "P6_3/mmc", "property": "magnetic ground state among collinear orders", "method": {"name": "r²SCAN", "program": "dft", "known_error": "On insulators without a U in our tests, it told rightly whether a magnet has a net moment or is an antiferromagnet in 124 of 135, missed measured ordered moments by 0.4 μB on average, and gave an order to 9 of 22 that really have none. Its competing phases and elements may have used one too. Put on one zero, their energies agreed within 0.13 meV per atom in nine of ten, but about one magnetic run in fifty ended in another state."}, "notes": ["The moments are spins alone, and a site's is that within a sphere whose radius is about 0.4 of its atom's shortest bond."], "caution": "Some of these results are doubtful; see the notes after them.", "values": {"magnetic_order": "antiferromagnetic", "kind_of_order_is_decided_in_this_method": true, "net_moment_μB_per_formula_unit": 0.0, "site_moments_μB": {"Mn": [2.91, -2.91]}, "list_of_orders": [{"order": "the ground state's order (spins opposed in all of the Mn–Mn pairs at 2.88 Å and 2/3 at 6.70 Å)", "energy_meV_per_magnetic_atom": -50}, {"order": "spins opposed in all of the Mn–Mn pairs at 2.88 Å and none at 6.70 Å", "energy_meV_per_magnetic_atom": -41}, {"order": "spins opposed in half of the Mn–Mn pairs at 2.88 Å and 2/3 at 6.70 Å", "energy_meV_per_magnetic_atom": -24}, {"order": "spins opposed in half of the Mn–Mn pairs at 2.88 Å and none at 6.70 Å", "energy_meV_per_magnetic_atom": -16.0}, {"order": "parallel spins", "energy_meV_per_magnetic_atom": 0}]}, "structure": {"cell": {"a": 6.7, "c": 5.747}, "sites": [["Ba", "2c", "1/3", "2/3", 0.25], ["Mn", "2a", 0, 0, 0], ["S", "6h", 0.8404, 0.6808, 0.25]], "relaxed_in": "r²SCAN", "starting_structure": "a calculated one, made by putting other elements into a structure from the Materials Project or the Crystallography Open Database and relaxing it with the learned potential PET-OMat"}, "ground_state": {"method": "r²SCAN", "program": "dft", "energy_above_hull_meV_per_atom": 5}, "notes_on_the_results": {"notes": ["By their coarse meshes of k-points, the list's energies can be several meV off.", "In a separate calculation of its elastic constants at 0 K, a strain lowered the structure's energy, so it came out mechanically unstable. These values are for it undistorted.", "The crystal lies 5 meV per atom above another structure of this formula, one from OQMD in space group Pnma.", "Spins are opposed in all of the Mn–Mn pairs at 2.87 Å. The spins form alternating (102) layers, 2.6 Å apart.", "This is the lowest state found from seven collinear starts. The list's distances and energies, per Mn, are from rougher runs with fewer k-points, on the structure relaxed from parallel spins. With the two compared states relaxed and with the full k-points, this state lies 51 meV per Mn below parallel spins. The list leaves out further states, from −5.8 up.", "Calculated moments can open a gap as narrow as this crystal's in one that is really a metal, as r²SCAN's do in TaSe₂, though a real gap may also be wider."]}}